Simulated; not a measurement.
{"formula": "Na3Ni(AsO4)(CO3)", "space_group": "P2_1/m", "property": "electric field gradients and quadrupole couplings", "method": {"name": "r²SCAN+U (U = 2.4 eV on Ni)", "program": "our DFT code", "known_error": "In our tests on 74 crystals, none a known magnet or with a U, 83 quadrupole couplings lay typically 10% from the measured ones, but small ones can be far off, and in four salts with nearly degenerate d orbitals Fe's Mössbauer splittings were mostly 1.6 to 3 times too large."}, "notes": ["The gradients are for atoms at rest. Vzz is the tensor's principal value of largest size. A coupling is the size of eQVzz/h, for the isotope's tabulated quadrupole moment Q (Stone, IAEA, INDC(NDS)-0833, 2021). A site's number counts its element's sites in the structure's order.", "The gradient at Ni is less sure than the known error says. In our repeats of gradients over 0.3 × 10²¹ V/m² that passed our other checks, our DFT code's and VASP's sizes differed by over a quarter at 17 of 48 sites of Ni and 12 of 44 of Ir, against 4% of all others.", "The gradients are those of the magnetic state, whose order, uneven filling of the orbitals or slight distortion can give a site a gradient or an asymmetry that the structure's symmetry forbids. Where it makes a site's atoms differ, the largest is given. An NQR line leaves out the hyperfine field of that order, which would split it.", "The remaining notes are on the crystal's structure and ground state.", "In our tests on oxides of divalent Mn or Ni, the gap in r²SCAN with a U was mostly too narrow, by up to 1.8 eV.", "r²SCAN+U can choose the wrong magnetic order, or give one to a crystal that really has none."], "caution": "Some of these results are doubtful; see the notes after them.", "structure": {"cell": {"a": 5.14, "b": 6.73, "c": 8.983, "beta": 90.77}, "sites": [["Na", "2e", 0.2302, 0.25, 0.0802], ["Na", "4f", 0.2496, 0.5036, 0.7402], ["Ni", "2e", 0.7832, 0.25, 0.6581], ["C", "2e", 0.7207, 0.25, 0.9402], ["As", "2e", 0.2972, 0.25, 0.417], ["O", "2e", 0.1524, 0.25, 0.5831], ["O", "2e", 0.5146, 0.25, 0.857], ["O", "2e", 0.6241, 0.25, 0.4483], ["O", "2e", 0.7058, 0.25, 0.0825], ["O", "2e", 0.9445, 0.25, 0.8765], ["O", "4f", 0.2195, 0.0534, 0.3072]], "relaxed_in": "r²SCAN+U (U = 2.4 eV on Ni)", "starting_structure": "a calculated one from the Materials Project"}, "values": {"sites": {"Na1": {"Vzz_1e21_V_per_m2": 1.68, "asymmetry": 0.76, "isotope": "23Na", "quadrupole_coupling_size_MHz": 4.24, "highest_NQR_line_MHz": 2.31}, "Na2": {"Vzz_1e21_V_per_m2": -1.09, "asymmetry": 0.65, "isotope": "23Na", "quadrupole_coupling_size_MHz": 2.73, "highest_NQR_line_MHz": 1.46}, "Ni": {"Vzz_1e21_V_per_m2": 3.25, "asymmetry": 0.1, "isotope": "61Ni", "quadrupole_coupling_size_MHz": 12.7, "highest_NQR_line_MHz": 6.38}, "C": {"Vzz_1e21_V_per_m2": 3.02, "asymmetry": 0.05}, "As": {"Vzz_1e21_V_per_m2": -1.08, "asymmetry": 0.12, "Vzz_axis": "at 16° to its shortest bond (to O)", "isotope": "75As", "quadrupole_coupling_size_MHz": 8.12, "highest_NQR_line_MHz": 4.07}, "O1": {"Vzz_1e21_V_per_m2": 13.1, "asymmetry": 0.18, "isotope": "17O", "quadrupole_coupling_size_MHz": 8.09, "highest_NQR_line_MHz": 2.41}, "O2": {"Vzz_1e21_V_per_m2": 11.4, "asymmetry": 0.67, "isotope": "17O", "quadrupole_coupling_size_MHz": 7.06, "highest_NQR_line_MHz": 1.97}, "O3": {"Vzz_1e21_V_per_m2": 11.9, "asymmetry": 0.38, "isotope": "17O", "quadrupole_coupling_size_MHz": 7.39, "highest_NQR_line_MHz": 2.16}, "O4": {"Vzz_1e21_V_per_m2": 12.0, "asymmetry": 0.93, "isotope": "17O", "quadrupole_coupling_size_MHz": 7.4, "highest_NQR_line_MHz": 1.98}, "O5": {"Vzz_1e21_V_per_m2": 11.3, "asymmetry": 0.61, "isotope": "17O", "quadrupole_coupling_size_MHz": 6.99, "highest_NQR_line_MHz": 1.97}, "O6": {"Vzz_1e21_V_per_m2": 12.4, "asymmetry": 0.19, "isotope": "17O", "quadrupole_coupling_size_MHz": 7.66, "highest_NQR_line_MHz": 2.28}}}, "ground_state": {"method": "r²SCAN+U", "program": "our DFT code", "energy_above_hull_meV_per_atom": 0, "magnetic_order": "antiferromagnetic"}, "notes_on_the_results": {"notes": ["By Löwdin's projections, As's p orbital along the axis of Vzz holds 0.67 electrons, and the two across it 0.69 each on average. These counts move charge from anions to cations, so they compare only between sites with like neighbours, and to about 0.03 electron. In our tests an imbalance of under 0.2 electron followed the gradient poorly.", "Where the asymmetry is near 1, Vzz's sign and axis say little."]}, "run_times": {"this_property": ["Our DFT code, r²SCAN+U single point with electric field gradients (52 atoms, 60 k-points, spin-polarised): 67 s on 16 vCPUs (Intel Xeon).", "Our DFT code, r²SCAN+U single point (52 atoms, 60 k-points, spin-polarised): 1.7 min on 16 vCPUs (Intel Xeon).", "Together these used 45 vCPU-minutes."]}}